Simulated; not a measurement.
{"formula": "Tl4ScCl7", "space_group": "C2/m", "property": "electric field gradients and quadrupole couplings", "method": {"name": "r²SCAN+rVV10", "program": "dft", "known_error": "In our tests on 74 crystals, 83 quadrupole couplings of various elements lay typically 10% from the measured ones, and within 25% four times in five, though small ones can be far off."}, "notes": ["The gradients are for atoms at rest. Vzz is the tensor's principal value of largest size. A coupling is the size of eQVzz/h, for the isotope's tabulated quadrupole moment Q (Stone, IAEA, INDC(NDS)-0833, 2021). A site's number counts its element's sites in the structure's order.", "Spin–orbit coupling is left out, which can move the gradients at and beside Tl. In our tests it moved some heavy elements' by next to nothing, and Bi's in Bi₂Se₃ by over half.", "We haven't compared a gradient at Tl1 and Tl2 with measurement, so the known error doesn't cover it.", "The remaining notes are on the crystal's structure and ground state.", "The gap of a halide in r²SCAN+rVV10 is typically 25 to 35% too narrow, by our tests."], "caution": "Some of these results are doubtful; see the notes after them.", "structure": {"cell": {"a": 20.152, "b": 5.016, "c": 7.224, "beta": 105.12}, "sites": [["Tl", "4i", 0.3127, 0, 0.7674], ["Tl", "4i", 0.4192, 0, 0.3629], ["Sc", "2a", 0, 0, 0], ["Cl", "2b", 0, 0.5, 0], ["Cl", "4i", 0.0679, 0, 0.3374], ["Cl", "4i", 0.1098, 0, 0.906], ["Cl", "4i", 0.2755, 0, 0.3242]], "relaxed_in": "r²SCAN+rVV10", "starting_structure": "a calculated one from the Alexandria database"}, "values": {"sites": {"Tl1": {"Vzz_1e21_V_per_m2": 10.2, "asymmetry": 0.26}, "Tl2": {"Vzz_1e21_V_per_m2": -15.0, "asymmetry": 0.43}, "Sc": {"Vzz_1e21_V_per_m2": 3.42, "asymmetry": 0.26, "isotope": "45Sc", "quadrupole_coupling_size_MHz": 18.2, "highest_NQR_line_MHz": 3.88}, "Cl1": {"Vzz_1e21_V_per_m2": 8.3, "asymmetry": 0.26, "Vzz_axis": "along b (towards a neighbouring Sc)", "isotope": "35Cl", "quadrupole_coupling_size_MHz": 16.4, "highest_NQR_line_MHz": 8.29}, "Cl2": {"Vzz_1e21_V_per_m2": 4.14, "asymmetry": 0.96, "Vzz_axis": "towards a neighbouring Sc", "isotope": "35Cl", "quadrupole_coupling_size_MHz": 8.19, "highest_NQR_line_MHz": 4.68}, "Cl3": {"Vzz_1e21_V_per_m2": -3.62, "asymmetry": 0.72, "Vzz_axis": "at 88° to its shortest bond (to Sc)", "isotope": "35Cl", "quadrupole_coupling_size_MHz": 7.15, "highest_NQR_line_MHz": 3.87}, "Cl4": {"Vzz_1e21_V_per_m2": 2.34, "asymmetry": 0.4, "Vzz_axis": "towards a neighbouring Tl", "isotope": "35Cl", "quadrupole_coupling_size_MHz": 4.63, "highest_NQR_line_MHz": 2.37}}}, "ground_state": {"method": "r²SCAN+rVV10", "program": "dft", "energy_above_hull_meV_per_atom": 53, "magnetic_order": "none"}, "notes_on_the_results": {"notes": ["By Löwdin's projections, Cl1's p orbital along the axis of Vzz holds 1.74 electrons, and the two across it 1.86 each on average; Cl2's p orbital along the axis of Vzz holds 1.77 electrons, and the two across it 1.85 each on average; Cl3's p orbital along the axis of Vzz holds 1.85 electrons, and the two across it 1.80 each on average. These counts move charge from anions to cations, so they compare only between sites with like neighbours, and to about 0.03 electron. In our tests an imbalance of under 0.2 electron followed the gradient poorly.", "Where the asymmetry is near 1, Vzz's sign and axis say little."]}, "run_times": {"this_property": ["r²SCAN+rVV10 single point with electric field gradients (12 atoms, 135 k-points): 9 s on 16 vCPUs (AMD EPYC).", "r²SCAN+rVV10 single point (12 atoms, 135 k-points): 19 s on 16 vCPUs (Intel Xeon).", "Together these used 7.5 vCPU-minutes."]}}